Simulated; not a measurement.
{"formula": "Ca5TeSe4", "space_group": "I4/m", "property": "surface energy and band edges", "of": {"face": "(0 0 1)", "termination": "Ca5TeSe4, with Ca5TeSe4 at 3.01 Å beneath it as cut"}, "method": {"name": "r²SCAN+rVV10 on a slab, with HSE06 for the band edges that are marked so", "program": "dft", "known_error": "In our tests on ten faces, ionisation energies were on average 0.4 eV off in HSE06 and 0.8 in r²SCAN, and up to 1.1 and 1.7 too low (MgO), and seven faces' affinities 0.3 and 0.4 eV off on average, and up to 0.9 and 1.2; the surface energy is untested."}, "notes": ["The cut breaks 8.9 Ca–Se (3.01 Å) and 2.2 Ca–Te (3.01 Å) bonds per nm², for the two new faces together.", "The slab is bare and stoichiometric. A learned potential (PET-OMat) chose its cut and starting positions, from which r²SCAN+rVV10 relaxed it, with its middle held. A reconstruction may have been missed.", "The remaining notes are on the crystal's structure and ground state.", "The gap in r²SCAN+rVV10 is typically 20 to 30% too narrow, by our tests.", "With spin–orbit coupling a gap in r²SCAN+rVV10 is usually too narrow, so it needn't be nearer the real one than the gap without."], "values": {"surface_energy_J_per_m2": 0.51, "ionisation_energy_eV": 4.9, "electron_affinity_eV": 2.61, "ionisation_energy_hse06_eV": 5.12, "electron_affinity_hse06_eV": 2.34, "gap_at_face_eV": 2.29, "tensile_surface_stress_averaged_over_directions_N_per_m": 0.9, "outer_atoms_move_out_from_slab_middle_A": {"Te": 0.28, "Ca": {"least": -0.12, "greatest": 0.01}, "Se": -0.01}}, "structure": {"cell": {"a": 9.48, "c": 6.014}, "sites": [["Ca", "2a", 0, 0, 0], ["Ca", "8h", 0.1897, 0.3952, 0], ["Te", "2b", 0, 0, 0.5], ["Se", "8h", 0.1026, 0.6991, 0]], "relaxed_in": "r²SCAN+rVV10", "starting_structure": "a calculated one from the Alexandria database", "slab": {"atoms": 60, "thickness_A": 18.0, "surface_cell": {"a": 9.48, "b": 9.48, "gamma": 90.0}}}, "ground_state": {"method": "r²SCAN+rVV10", "program": "dft", "energy_above_hull_meV_per_atom": 20, "magnetic_order": "none"}, "notes_on_the_results": {"notes": ["The values leave out spin–orbit coupling, which takes the crystal's gap from 2.29 to 2.12 eV, and can move both band edges."]}, "run_times": {"this_property": ["The learned potential PET-OMat, first guess at the structure, which DFT may not use (10 atoms): 11 s on 4 vCPUs (Intel Xeon).", "The learned potential PET-OMat, screening and relaxations of candidate slabs, 3 runs (at most 128 atoms): from 41 s (1 face) to 2.8 min (14 faces) on 16 vCPUs (Intel Xeon), summing to 4.1 min.", "r²SCAN+rVV10 relaxation in a fixed cell, 8 runs (cell with vacuum): from 16 s (40 atoms, 4 k-points, 4 steps) to 61 s (60 atoms, 6 k-points, 4 steps) on 16 vCPUs (Intel Xeon), summing to 4.4 min.", "r²SCAN+rVV10 single point, 10 runs: from 13 s (20 atoms, 32 k-points) to 49 s (60 atoms, 8 k-points, cell with vacuum) on 16 vCPUs (Intel Xeon), summing to 4.6 min.", "r²SCAN+rVV10 single point, 7 runs: from 11 s (10 atoms, 4×4×4 k-mesh) to 51 s (40 atoms, 4 k-points, cell with vacuum) on 4 vCPUs (Intel Xeon), summing to 3.7 min.", "r²SCAN+rVV10 single point with band energies, 4 runs (cell with vacuum): from 56 s (60 atoms, 9 k-points, bands at 8 k-points) to 2.1 min (60 atoms, 8 k-points, bands at 15 k-points) on 16 vCPUs (Intel Xeon), summing to 6.4 min.", "r²SCAN+rVV10 single point with band energies (10 atoms, 45 k-points, bands at 1 k-point): 8 s on 4 vCPUs (Intel Xeon).", "HSE06 single point with band energies (10 atoms, 45 k-points, bands at 3 k-points): 29 s on 16 vCPUs (AMD EPYC).", "HSE06 single point, 4 runs (cell with vacuum): from 40 s (40 atoms, 2 k-points) to 2.1 min (40 atoms, 4 k-points) on 16 vCPUs (Intel Xeon), summing to 4.4 min.", "Together these used 6.8 vCPU-hours.", "These runs were for 4 cuts of its faces together."]}}